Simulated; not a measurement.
{"formula": "WSb2O6", "space_group": "P-1", "property": "point defect", "of": {"defect": "W vacancy", "site": ["W", "2i", 0.2681, 0.7734, -0.0002]}, "method": {"name": "r²SCAN supercell at one k-point, searched from several starting structures in PBEsol, corrected for its size, and set against HSE06's band edges", "program": "VASP 6.6.1, with our DFT code for the band edges and the permittivity, and pydefect 0.10.1 for the correction"}, "notes": ["The band edges are HSE06's, by our DFT code, 2.4 eV apart. Aligned by the mean electrostatic potential, HSE06's valence-band top lies 0.42 eV below r²SCAN's, and its conduction-band bottom 0.30 eV above r²SCAN's, whose gap is 1.72 eV with the supercell's settings. These values leave out spin–orbit coupling, which narrows the ground state's gap by 0.02 eV. Unless it is said below, a deep level stays put while those edges move, so its depth changes by that edge's shift.", "Only the nearest neighbours are listed, so longer bonds may be left out.", "The remaining notes are on the crystal's structure and ground state.", "The gap in r²SCAN is typically 20 to 30% too narrow, by our tests."], "caution": "Some of these results are doubtful; see the notes after them.", "structure": {"cell": {"a": 7.471, "b": 7.501, "c": 10.252, "alpha": 70.81, "beta": 71.17, "gamma": 83.31}, "sites": [["W", "2i", 0.2277, 0.2714, 0.0107], ["W", "2i", 0.2681, 0.7734, -0.0002], ["Sb", "2i", 0.0683, 0.1255, 0.671], ["Sb", "2i", 0.1279, 0.5683, 0.6682], ["Sb", "2i", 0.3787, 0.9235, 0.3335], ["Sb", "2i", 0.425, 0.374, 0.3319], ["O", "2i", 0.0246, 0.7439, 0.9432], ["O", "2i", 0.0895, 0.7337, 0.1866], ["O", "2i", 0.1241, 0.8023, 0.434], ["O", "2i", 0.1942, 0.3774, 0.5635], ["O", "2i", 0.2424, 0.0895, 0.1852], ["O", "2i", 0.2504, 0.4747, 0.0599], ["O", "2i", 0.2453, 0.0253, 0.9435], ["O", "2i", 0.2659, 0.4031, 0.813], ["O", "2i", 0.3079, 0.1173, 0.4354], ["O", "2i", 0.3833, 0.69, 0.5626], ["O", "2i", 0.4011, 0.7576, 0.8147], ["O", "2i", 0.4749, 0.7541, 0.0577]], "relaxed_in": "r²SCAN", "starting_structure": "a calculated one from the Materials Cloud three-dimensional crystals database, as copied in the data set Massive Atomic Diversity"}, "values": {"stable_charges": null, "transition_levels": null}, "ground_state": {"method": "r²SCAN", "program": "our DFT code", "energy_above_hull_meV_per_atom": 0, "magnetic_order": "none"}, "notes_on_the_results": {"notes": ["Charges from +2 to −6 were calculated, in a supercell of 72 atoms whose images lie 10.0 Å apart. There, at one mean-value k-point, away from Γ, VASP relaxed 74 defect structures with PBEsol, and then, with r²SCAN, the best at each charge that the defect held. A relaxation stops, often at its first step in the second functional, once it is predicted to gain under 4 meV more in the first or 8 meV in the second, and that gain is counted. One that runs out of steps may have up to 50 meV left. The size correction (after Kumagai and Oba) uses a static permittivity of 19 to 76 by axis. Of two sites it is on the one that is lowest at a charge of −6, by 0.01 eV in PBEsol. Its other charges were started only there, and on another site its levels may differ.", "The defect's levels aren't settled, since at a charge of +2 the whole cell rearranged. Started from the same rearrangement, the perfect supercell gains nothing that matters in PBEsol, so the rearrangement is the defect's own, and reaches too far for this cell.", "The study goes on without counting those runs of the defect, so none of the numbers below is settled. As the Fermi level rises through the gap, the defect's charge goes from +2 to −1, then −4, then −6. (+2/−1) lies 0.75 eV above the valence-band top and 1.69 eV below the conduction-band bottom. It takes more than one electron at once (negative U), and there the charge +1 lies 0.12 eV higher and 0 lies 0.24 eV higher. (−1/−4) isn't settled: at a charge of −3, its hole might trap itself in so polar a crystal, and no distortion that would trap it was calculated. Whatever that state's energy, the charges −2 and −4 cross 0.71 eV above the valence-band top and 1.73 eV below the conduction-band bottom. The charge of −1 may not be stable at all, since the state at a charge of −3 may lie lower. (−4/−6) lies 1.66 eV above the valence-band top and 0.78 eV below the conduction-band bottom. It takes more than one electron at once, but there the charge −5 lies 0.03 eV higher with its hole self-trapped (and its self-interaction taken out), so near that a negative U isn't shown.", "At a charge of −6, its 6 nearest O (at first 1.79 to 2.14 Å away) move by 0.2 to 0.4 Å outwards. At a charge of −4, one O atom nearby moves 1.3 Å away from the site, and then has 1 W at 1.95 Å and 1 Sb at 2.03 Å, while 2 other O atoms move 0.8 Å. At a charge of −1, with one unpaired electron and 85% of the atoms' spin on two O, one O atom nearby moves 1.4 Å away from the site, and then has 1 W at 1.97 Å and 1 Sb at 2.02 Å, while 2 other O atoms move 0.9 Å, and two O have formed a bond of 1.33 Å. At a charge of +2, one O atom nearby moves 2.4 Å, into the empty site, and then has 1 O at 1.33 Å, while one other O atom moves 2.2 Å, and 4 atoms have between them formed 2 O–O bonds of 1.33 to 1.38 Å.", "Formation energy, not settled: 6.72 eV with the Fermi level in mid-gap (6.80 eV at the valence-band top and 0.28 eV at the conduction-band bottom), under the conditions of growth that favour the defect most, with a chemical potential, counted from the element at 0 K, of −3.98 eV for W, in equilibrium with solid WO₃ from the Materials Project and solid SbO₂ from the Materials Project. Under the conditions that favour it least, it costs 1.94 eV more.", "At a charge of −1 the defect can capture an electron from the conduction-band bottom, which frees 1.32 eV. Its luminescence isn't settled, since its levels aren't, so these numbers are only for information. The atoms then move, by 3.8 amu^½ Å in mass-weighted distance, and give 1.31 eV to phonons, so the emission peaks at 0.01 eV. Of that relaxation, 0.34 eV is the correction for the cell's size, mostly for the ions' polarisation beyond it. The motion and its forces are only those within the cell. By the forces that set off that motion, the phonons' mean energy is 57 meV, and so the Huang–Rhys factor is 23. That makes the band 0.64 eV wide at half its height in the cold, and 0.72 eV at 300 K. The two states' parabolas cross 0.00 eV up, which is the classical barrier to capture without light. Any error in HSE06's gap passes into these energies. This capture is at the level (−1/−2), 1.12 eV above the valence-band top and 1.32 eV below the conduction-band bottom. That isn't among the levels above, since the state at a charge of −2 misses being stable by 0.27 eV where it comes nearest. In that state, one O atom nearby moves 1.4 Å away from the site, and then has 1 W at 1.97 Å and 1 Sb at 2.03 Å, while 3 other O atoms move 0.7 to 1.0 Å, and two O have formed a bond of 1.43 Å.", "At a charge of +2, −3 and −6 at least one starting structure didn't settle, or rearranged the whole cell, and is left out. At a charge of −4 or above, the vacancy's holes can bond the anions around it in many ways. So further starting structures brought those anions together, or moved one towards the empty site. The most promising new structures, if any, were also relaxed in r²SCAN, and count where it finds them clearly lower. A still lower one isn't ruled out. At a charge of −6 the correction for the cell's size is 1.8 eV. It takes the charge as a point, and hasn't been tested here at so high a charge, so what rests on that state is less sure than usual.", "These further numbers aren't settled. Another state at a charge of +2 isn't counted, since the whole cell rearranged. If it is counted, then by r²SCAN's own states, at +2, +1, 0, −1, −2, −3, −4, −5 and −6, without the trapped one, (−3/−4) lies 0.24 eV inside the valence band, and (+2/−4) lies 0.86 eV above the valence-band top."], "on_the_method": {"known_error": "This sort of defect wasn't checked systematically, but donors' levels deeper than 0.1 eV were 0.4 eV from measured ones on average, and anion vacancies' 0.6 eV; formation energies were 0.5 eV off for Schottky and Frenkel pairs, nearly all in halides, and a like calculation of neutral oxygen vacancies was 0.8 eV off."}}, "run_times": {"this_property": ["Our DFT code, r²SCAN single point (36 atoms, 18 k-points): 23 s on 4 vCPUs (Intel Xeon 6975P-C).", "Our DFT code, HSE06 single point (36 atoms, 18 k-points): 93 s on 32 vCPUs (AMD EPYC).", "Our DFT code, r²SCAN single point with band energies (36 atoms, 45 k-points, bands at 4 k-points): 56 s on 4 vCPUs (Intel Xeon 6975P-C).", "Our DFT code, r²SCAN DFPT Γ-point phonons, permittivity and Born charges with their ground state (36 atoms, 40 k-points, further k-points of its own for the field's response): 6.6 min on 16 vCPUs (AMD EPYC).", "Our DFT code, r²SCAN DFPT Γ-point phonons with their ground state (36 atoms, 140 k-points): 23 min on 16 vCPUs (AMD EPYC).", "pydefect, finite-size charge corrections, 86 runs: 1 to 4 s each on 4 vCPUs, summing to 3.0 min.", "Its runs, timed or not, include those on the perfect crystal, and any on an element, but not those behind its hull of competing phases."]}}